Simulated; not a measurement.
{"formula": "Mn4CrSe8", "space_group": "R-3m", "property": "electric field gradients and quadrupole couplings", "method": {"name": "r²SCAN", "program": "dft", "known_error": "In our tests on 74 crystals, none a known magnet or with a U, 83 quadrupole couplings lay typically 10% from the measured ones, but small ones can be far off, and in four salts with nearly degenerate d orbitals Fe's Mössbauer splittings were mostly 1.6 to 3 times too large."}, "notes": ["The gradients are for atoms at rest. Vzz is the tensor's principal value of largest size. A coupling is the size of eQVzz/h, for the isotope's tabulated quadrupole moment Q (Stone, IAEA, INDC(NDS)-0833, 2021). A site's number counts its element's sites in the structure's order.", "The gradients are those of the magnetic state, whose order, uneven filling of the orbitals or slight distortion can give a site a gradient or an asymmetry that the structure's symmetry forbids. Where it makes a site's atoms differ, the largest is given. An NQR line leaves out the hyperfine field of that order, which would split it.", "The remaining notes are on the crystal's structure and ground state.", "Without a U, r²SCAN can turn an insulating sulfide or selenide with moments into a metal, as r²SCAN did GaV₄S₈ in our tests, though most such metals had no gap in HSE06 either.", "r²SCAN can give a metal moments that are too large, or that the real one lacks, and can choose the wrong order."], "caution": "Some of these results are doubtful; see the notes after them.", "structure": {"cell": {"a": 7.297, "c": 18.141}, "sites": [["Mn", "3a", 0, 0, 0], ["Mn", "9e", 0.5, 0, 0], ["Cr", "3b", 0, 0, 0.5], ["Se", "6c", 0, 0, 0.2573], ["Se", "18h", 0.1608, 0.8392, 0.586]], "relaxed_in": "r²SCAN", "starting_structure": "a calculated one from the Alexandria database"}, "values": {"sites": {"Mn1": {"Vzz_1e21_V_per_m2": -0.58, "asymmetry": 0.0, "Vzz_axis": "along c", "isotope": "55Mn", "quadrupole_coupling_size_MHz": 4.61, "highest_NQR_line_MHz": 1.38}, "Mn2": {"Vzz_1e21_V_per_m2": -0.82, "asymmetry": 0.66, "Vzz_axis": "at 13° to its shortest bond (to Se)", "isotope": "55Mn", "quadrupole_coupling_size_MHz": 6.56, "highest_NQR_line_MHz": 1.84}, "Cr": {"Vzz_1e21_V_per_m2": -0.36, "asymmetry": 0.0, "isotope": "53Cr", "quadrupole_coupling_size_MHz": 1.29, "highest_NQR_line_MHz": 0.647}, "Se1": {"Vzz_1e21_V_per_m2": -2.36, "asymmetry": 0.0}, "Se2": {"Vzz_1e21_V_per_m2": null}}}, "ground_state": {"method": "r²SCAN", "program": "dft", "energy_above_hull_meV_per_atom": 34, "magnetic_order": "ferromagnetic"}, "notes_on_the_results": {"notes": ["In 10²¹ V/m², Vzz comes out as −0.62 (asymmetry 0.47) at Se2. That isn't given as a value, since it changes much with the k-points.", "At Mn2, a coarser mesh of k-points changes the gradient by 17%.", "By Löwdin's projections, Mn1's d orbitals hold 5.37 electrons, and dxy + dx²−y² − (dxz + dyz)/2 − dz² is −0.01, with z along the axis of Vzz; Mn2's d orbitals hold 5.39 electrons, and dxy + dx²−y² − (dxz + dyz)/2 − dz² is −0.02, with z along the axis of Vzz. These counts move charge from anions to cations, so they compare only between sites with like neighbours, and to about 0.03 electron. A positive imbalance makes Vzz more positive, but uneven p orbitals, which aren't counted, often outweigh it.", "At Cr and Se1, a coarser mesh of k-points may change the gradient by up to a quarter, or by 0.04 × 10²¹ V/m² where it is small.", "The remaining notes are on the crystal's structure and ground state.", "The Mn ions lie on a symmetry axis and, by a rough count from the net moment, may have their d level partly filled, and no run started from a Jahn–Teller distortion that alternates from ion to ion. So r²SCAN could have missed a gap that needs such a distortion, or an order of the orbitals or charges."]}, "run_times": {"this_property": ["r²SCAN single point with electric field gradients, 2 runs (13 atoms, spin-polarised): 46 s (9×9×9 k-mesh) and 76 s (7×7×7 k-mesh) on 16 vCPUs.", "r²SCAN single point (13 atoms, 7×7×7 k-mesh, spin-polarised): 68 s on 16 vCPUs (Intel Xeon).", "Together these used 51 vCPU-minutes."]}}